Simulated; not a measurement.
{"material": "amorphous Ge₀.₉Ta₀.₁O₁.₇₆N₀.₂ on GaN", "family": "amorphous insulators on GaN and silicon carbide", "design": {"channel": "GaN", "host": "Ge", "guest": "Ta", "share": 0.1, "nitrogen": 0.1}, "what": "band alignment of amorphous Ge₀.₉Ta₀.₁O₁.₇₆N₀.₂ on GaN(0001)", "method": "The line-up is the mean of 8 stacks in r²SCAN, and the insulator's edges are the median of 5 vibrating cells in dielectric-dependent PBE0. All were quenched with the learned potential PET-MAD. The channel's edges are HSE06's, with spin–orbit coupling. The code is our DFT code, but for the channel's lattice and spin–orbit shift and the permittivity, which are VASP's. The interfaces are abrupt, with no interlayer. A stack has a gap if r²SCAN gives it over 0.3 eV at its one k-point. The others are averaged in, and the barriers are unsound if they are the majority. VASP is version 6.6.1, in our patched build r9 for the channel, and its unpatched build for the permittivity. Stacks and cells of the glass are tested by their structures, with limits of our own, and those that fail are left out of the means. A stack fails if no chain of bonds leads through its insulator, if it holds a molecule of N₂, or if it partly crystallised. A cell of the glass fails for either of the last two reasons, and also counts as partly crystallised if neighbouring cations' bond-order vectors q₆ overlap by over 0.5 on average. One with a bond between two anions is also run in r²SCAN on 2×2×2 k-points, and fails unless it has a gap of at least 0.5 eV there. Any that fail several tests are counted under only one. The method's own check against measurements was made without these tests. In 2 of the 8 stacks that count, the film has a bond between two anions. In 2 of the 8 stacks that count, a cation is bonded to only a few of the film's anions, all on one side, and so may be reduced. The optical permittivity is from r²SCAN in VASP.", "check_against_measurements": {"summary": "Barriers for holes were compared with 18 photoemission values from three groups, mostly of simple oxides on GaN. A change of insulator within one group's values was 0.63 eV off, against 1.03 eV for predicting no change, but among the metal oxides alone it was hardly better than predicting no change. Barriers for electrons failed the same check (1.6 eV off, no better than no change), and oxynitrides, the interface's own dipole and the other properties are unchecked.", "properties": {"barrier for holes": {"bar": "missed, with an error in a change of 0.63 eV, where 0.5 was allowed and predicting no change gives 1.03", "least_change_taken_as_resolved": "0.65 eV"}}, "failed": {"barrier for electrons": "an error in a change of 1.63 eV, against a bar of 0.50 and 1.60 for predicting no change"}}, "known_limit": "Against 12 measured cases on GaN and SiC, ten of this method's conduction edges were within about 0.8 eV, as often high as low. MgO's was about 3 eV too low, and that of an oxide of Al and Ti 1.5 eV too high. So a change in the barrier for electrons between insulators was no better than predicting none.", "caveats": ["By our own rule, a cell is partly crystallised if its cations' strongest Bragg peak is over half a perfect crystal's. Glassy ones have 0.15 to 0.4 of it, and some lie between.", "The hybrid's gaps of these glasses can miss those of real films by about 2 eV either way. Silica's is 9.9 eV against a measured 8.9 (Afanas'ev and Stesmans, 2000), and MgO's barriers on GaN are 2.3 eV for holes and 0.1 for electrons, against a measured 1.2 and 2.8 (Supardan and colleagues, 2019)."], "percent_of_stacks_with_a_gap": 75.0, "channel_gap_ev": 3.154, "values": {"electron_barrier_ev": 1.171, "hole_barrier_ev": 1.463, "insulator_gap_ev": 5.788, "density_g_cm3": 4.073, "optical_permittivity": 2.883}, "standard_errors_of_sampling": {"electron_barrier_ev": 0.1, "hole_barrier_ev": 0.143, "insulator_gap_ev": 0.171, "density_g_cm3": 0.086, "optical_permittivity": 0.066}, "tests_of_the_structures": {"stacks": {"calculated": 10, "passed": 8, "holding_nitrogen_gas": 2}, "cells_of_the_glass": {"calculated": 6, "passed": 5, "with_too_small_a_gap": 1}}, "definitions": "The barrier for holes is the channel's valence edge less the insulator's, and that for electrons is the insulator's conduction edge less the channel's. By our own rule, the glass's valence edge passes over one filled level for every 20 anions, which in oxides usually puts it 0.2 to 0.7 eV under the highest, and with nitrogen can put it further. Its conduction edge passes over up to as many empty levels that are spread over fewer than ten atoms.", "run_times": ["r²SCAN and HSE06 on the channel's crystal in our DFT code (4 atoms): 11 s on 16 vCPUs (Intel Xeon).", "melt, quench and vibrations of the glass with PET-MAD, 6 runs (115 atoms): 1,172 to 1,412 s each on 4 vCPUs (Intel Xeon).", "r²SCAN relaxation of the glass in our DFT code, 6 runs (115 atoms): 197 to 1,191 s each on 16 vCPUs (AMD EPYC, Intel Xeon).", "levels of the glass in our DFT code, once with HSE06 and twice with dielectric-dependent PBE0, 6 runs (115 atoms): 576 to 759 s each on 16 vCPUs (Intel Xeon).", "melt and quench of the insulator on the channel with PET-MAD, 10 runs (295 atoms): 1,053 to 1,930 s each on 16 vCPUs (AMD EPYC, Intel Xeon).", "r²SCAN relaxation of the stack in our DFT code, 10 runs (385 atoms): 405 to 1,532 s each on 16 vCPUs (AMD EPYC, Intel Xeon).", "r²SCAN bands of the glass on 2×2×2 k-points in our DFT code (115 atoms): 76 s on 16 vCPUs (Intel Xeon)."]}